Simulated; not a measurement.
{"formula": "AgZn2InS4", "space_group": "I-42m", "property": "point defect", "of": {"defect": "N on S's site"}, "method": {"name": "HSE06 supercell at one k-point, with the atoms held where r²SCAN left them after a search in PBEsol, and corrected for its size", "program": "VASP 6.6.1, with our DFT code for the band gap and the permittivities, and pydefect 0.10.1 for the correction"}, "notes": ["Charges from +3 to −1 were calculated, in a supercell of 48 atoms whose images lie 10.5 Å apart. There, at one mean-value k-point, away from Γ, VASP relaxed 15 defect structures with PBEsol, and then, with r²SCAN, the best at each charge that the defect held. A relaxation stops, often at its first step in the second functional, once it is predicted to gain under 4 meV more in the first or 8 meV in the second, and that gain is counted. One that runs out of steps may have up to 50 meV left. The size correction (after Kumagai and Oba) uses a static permittivity of 9.1 to 9.3 by axis.", "Only the nearest neighbours are listed, so longer bonds may be left out.", "The remaining notes are on the crystal's structure and ground state.", "r²SCAN puts Cu's and Ag's filled d levels too high, so such a compound's gap is typically 0.6 to 1.1 eV too narrow, and can close."], "structure": {"cell": {"a": 5.588, "c": 11.236}, "sites": [["Ag", "2a", 0, 0, 0], ["Zn", "4d", 0, 0.5, 0.25], ["In", "2b", 0, 0, 0.5], ["S", "8i", 0.2455, 0.2455, 0.3637]], "relaxed_in": "r²SCAN", "starting_structure": "a calculated one, made by putting other elements into a structure from the Materials Project or the Crystallography Open Database and relaxing it with the learned potential PET-OMat"}, "values": {"host_band_gap_eV": 2.18, "stable_charges": [0, -1], "transition_levels": [{"charges": "0/-1", "above_valence_band_eV": 0.56, "below_conduction_band_eV": 1.62}]}, "ground_state": {"method": "r²SCAN", "program": "our DFT code", "energy_above_hull_meV_per_atom": 18, "magnetic_order": "none"}, "notes_on_the_results": {"notes": ["VASP then ran HSE06 on three of the defect's structures and on the perfect cell, with the atoms held. Those are the states that were stable in r²SCAN or might become so, and the hybrid hasn't tested any other charge. The valence-band top is the perfect cell's highest level, moved by r²SCAN's step from its k-point to the true top, and the gap of 2.2 eV is HSE06's by our DFT code.", "As the Fermi level rises through the gap, the defect's charge goes from 0 to −1. (0/−1) lies 0.56 eV above the valence-band top and 1.62 eV below the conduction-band bottom. No positive state was found to be stable in the gap.", "Counting from the valence-band top, the study from r²SCAN's energies, in the same gap, has (0/−1) at 0.64 eV.", "At a charge of −1, it has 2 Zn at 1.95 Å, 1 In at 2.10 Å and 1 Ag at 2.24 Å, where S had 2 Zn at 2.35 Å, 1 In at 2.47 Å and 1 Ag at 2.53 Å. At a charge of 0, with one unpaired electron and 56% of the atoms' spin on one N, it has 2 Zn at 2.00 Å, 1 In at 2.16 Å and 1 Ag at 2.24 Å, where S had 2 Zn at 2.35 Å, 1 In at 2.47 Å and 1 Ag at 2.53 Å."], "on_the_method": {"known_error": "Only two deep acceptors' levels were checked, which were 0.06 and 0.13 eV deeper than measured."}}, "run_times": {"this_property": ["Our DFT code, r²SCAN single point (8 atoms, 75 k-points): 9 s on 4 vCPUs (AMD EPYC).", "Our DFT code, HSE06 single point (8 atoms, 75 k-points): 25 s on 16 vCPUs (AMD EPYC).", "Our DFT code, r²SCAN single point with band energies (8 atoms, 147 k-points, bands at 4 k-points): 10 s on 4 vCPUs (AMD EPYC).", "Our DFT code, r²SCAN DFPT Γ-point phonons, permittivity and Born charges with their ground state (8 atoms, 5×5×5 k-mesh, 7×7×7 k-mesh for the density and further k-points of its own for the field's response): 28 s on 16 vCPUs (AMD EPYC).", "pydefect, finite-size charge corrections, 22 runs: 2 to 4 s each on 4 vCPUs, summing to 54 s.", "Its runs, timed or not, include those on the perfect crystal, and the semilocal search for the defect's structures."]}}